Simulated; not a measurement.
{"formula": "Cs2Na2CeO4", "space_group": "C2/m", "property": "band gap", "method": {"name": "HSE06, without phonons or spin–orbit coupling, but for the values that name the coupling", "program": "dft", "known_error": "In our three tests on gaps that end in an empty f level, HSE06 without spin–orbit coupling lay 0 to 1.1 eV above the measured optical gap."}, "notes": ["HSE06's band edges were sought on its k-mesh, at points where the ground state's bands lie at or near their edges, and where its own levels pointed to a narrower gap. So a place that symmetry doesn't fix is usually taken from those bands, and is only rough.", "Coordinates of k are in the reciprocal axes of the conventional cell."], "values": {"band_gap_eV": 4.1, "gap_type": "indirect", "valence_top_at": "near k = (0, 0.17, 0.5)", "conduction_bottom_at": "zone-boundary point k = (0.5, 0.5, 0)", "least_direct_gap_eV": 4.14, "least_direct_gap_at": "zone-boundary point k = (1, 0, 0)", "band_gap_with_spin_orbit_eV": 4.02}, "structure": {"cell": {"a": 13.792, "b": 3.756, "c": 6.921, "beta": 109.95}, "sites": [["Cs", "4i", 0.1377, 0, 0.5414], ["Na", "4i", 0.3216, 0, 0.0308], ["Ce", "2a", 0, 0, 0], ["O", "4i", 0.1721, 0, 0.1301], ["O", "4i", 0.4914, 0, 0.2035]], "relaxed_in": "r²SCAN", "starting_structure": "a calculated one from the Alexandria database"}, "ground_state": {"method": "r²SCAN", "program": "dft", "energy_above_hull_meV_per_atom": 44, "band_gap_eV": 2.47, "magnetic_order": "none"}, "notes_on_the_results": {"notes": ["The gap with spin–orbit coupling is HSE06's, less the 0.08 eV that the coupling takes from the gap in r²SCAN on this structure."]}, "run_times": {"this_property": ["HSE06 single point with band energies (9 atoms, 72 k-points, bands at 6 k-points): 81 s on 16 vCPUs (Intel Xeon).", "r²SCAN+SOC single point with band energies (9 atoms, 60 k-points, with a search for the band edges over many further k-points): 17 s on 16 vCPUs (Intel Xeon).", "Together these used 26 vCPU-minutes.", "Of these, the runs added for a study of the band edges with spin–orbit coupling (methods run: r²SCAN+SOC) used 4.5 vCPU-minutes.", "A calculation may also rest on runs that weren't added for it."]}}